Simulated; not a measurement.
{"formula": "Ti6CrBi2", "space_group": "P-62m", "property": "relaxed structure and formation energy", "method": {"name": "r²SCAN", "program": "dft", "known_error": "On magnetic metals in our tests, it missed measured formation enthalpies by 0.08 eV per atom and volumes by 2% on average. Its competing phases and elements may have used any of our builds. Put on one zero, their energies agreed within 0.13 meV per atom in nine of ten, but about one magnetic run in fifty ended in another state."}, "notes": ["A learned potential took the relaxation's first steps, and DFT finished it. No distortion of lower symmetry was looked for, except any that an order of spins or orbitals brings, so the crystal may be unstable against one.", "The values with spin–orbit coupling rest on a further run, with no atom moved and the spins started along c. All the others leave it out. In our tests on four compounds of Pb, formation energies lay 0.12 eV per atom below measured enthalpies on average without the coupling, and 0.03 below with it.", "The hull is built from a list of measured and predicted phases of these elements, in the same method. Most of those were relaxed by a learned potential and then loosely by DFT, which in a few left the potential's cell as it was.", "In our tests the cohesive energies of 22 transition metals missed by 0.4 eV per atom on average, and a compound carries its elements' errors in proportion.", "Without spin–orbit coupling, which lowers free atoms of Tl, Pb, Bi and Po, the cohesive energy is too high.", "The states at the Fermi level are averaged over about 0.1 eV.", "A label such as Ti1 counts that element's sites, in the structure's order.", "Our list of phases has no other structure of this formula, so none was compared.", "r²SCAN puts the magnetic metals Cr, Fe and Co too low in energy beside many of their compounds, so one that has been made can seem unstable, most of all where that element is among its competing phases. In our tests, the formation energies of CoSb, Co₂P, Zr₂Co, HfCo₂, FeGe, FeSi and Cr₃Si lay about 0.1 to 0.2 eV per atom above measured ones, but those of Pt's alloys with Cr or Fe (CrPt₃, FePt, FePt₃ and Fe₃Pt) lay about as far below.", "A non-collinear magnetic order, of which none was calculated, may be lower.", "r²SCAN can give a metal moments that are too large, or that the real one lacks, and can choose the wrong order."], "caution": "Some of these results are doubtful; see the notes after them.", "structure": {"cell": {"a": 7.493, "c": 3.481}, "sites": [["Ti", "3f", 0.3684, 0, 0], ["Ti", "3g", 0.7605, 0, 0.5], ["Cr", "1a", 0, 0, 0], ["Bi", "2d", "1/3", "2/3", 0.5]], "relaxed_in": "r²SCAN", "before_relaxation": {"source": "a calculated one from the Open Quantum Materials Database", "space_group": "P-62m", "cell": {"a": 7.506, "c": 3.428}, "sites": [["Ti", "3f", 0.3624, 0, 0], ["Ti", "3g", 0.7643, 0, 0.5], ["Cr", "1a", 0, 0, 0], ["Bi", "2d", "1/3", "2/3", 0.5]]}}, "values": {"formation_energy_eV_per_atom": -0.098, "energy_above_hull_meV_per_atom": 77, "cohesive_energy_eV_per_atom": 4.12, "band_gap_eV": 0.0, "states_at_fermi_level_per_eV_per_atom": 0.73, "unenhanced_sommerfeld_coefficient_mJ_per_K2_per_mol_of_atoms": 1.71, "density_g_per_cm3": 7.43, "volume_Å3_per_atom": 18.8, "magnetic_order": "antiferromagnetic", "kind_of_order_is_decided_in_this_method": true, "net_moment_μB_per_formula_unit": 0.0, "formation_energy_with_spin_orbit_eV_per_atom": -0.077, "band_gap_with_spin_orbit_eV": 0.0, "states_at_fermi_level_with_spin_orbit_per_eV_per_atom": 0.72, "dimensions_of_bonding": 3, "is_polar": false, "nearest_neighbours_Å": {"Ti–Cr": 2.5, "Ti–Bi": 2.91}, "neighbours": {"Ti1": "1 Cr at 2.76 Å, 4 Bi at 2.95 Å and 8 Ti (4 at 2.99, 2 at 3.41 and 2 at 3.48 Å)", "Ti2": "2 Cr at 2.50 Å (88° apart), 2 Bi at 2.91 Å and 10 Ti at 2.99 to 3.48 Å", "Cr": "9 Ti (6 at 2.50 and 3 at 2.76 Å) [tricapped trigonal prism]", "Bi": "9 Ti (3 at 2.91 and 6 at 2.95 Å) and 2 Bi at 3.48 Å"}, "shortest_distances_of_other_pairs_Å": {"Cr–Cr": 3.48}, "lowest_mixture_of_other_formulas": [{"formula": "Ti4CrBi2", "space_group": "I4/mcm", "share_of_atoms": 0.778, "formation_energy_eV_per_atom": -0.225, "structure_is_from": "the Materials Project"}, {"formula": "Ti", "share_of_atoms": 0.222}], "energy_above_that_mixture_meV_per_atom": 77}, "notes_on_the_results": {"notes": ["The formation energy is relative to ω-Ti (lower in r²SCAN than its usual form), antiferromagnetic bcc Cr and rhombohedral Bi.", "In its magnetic order, a distortion strains the crystal by up to 0.4% and shifts atoms by up to 0.03 Å, which is averaged out in the structure that is given."]}, "run_times": {"relaxation_and_ground_state": ["The learned potential PET-OMat, first guess at the structure, which DFT may not use (9 atoms): 9 s on 4 vCPUs (AMD EPYC).", "r²SCAN single point, 16 runs: from 10 s (9 atoms, 250 k-points, light settings) to 61 s (9 atoms, 686 k-points, spin-polarised) on 4 vCPUs (AMD EPYC), summing to 9.2 min.", "r²SCAN single point, 10 runs (spin-polarised): from 21 s (18 atoms, 180 k-points, light settings) to 2.5 min (36 atoms, 144 k-points, light settings) on 16 vCPUs (AMD EPYC), summing to 8.0 min.", "r²SCAN relaxation, 4 runs (spin-polarised): from 30 s (9 atoms, 275 k-points, 8 steps) to 71 s (18 atoms, 135 k-points, 6 steps) on 16 vCPUs (AMD EPYC), summing to 3.0 min.", "r²SCAN single point, 2 runs (9 atoms, spin-polarised, light settings): 74 s (250 k-points) and 1.9 min (360 k-points) on 4 vCPUs (AMD EPYC).", "r²SCAN single point with band energies (18 atoms, 245 k-points, bands at 115 k-points, spin-polarised): 87 s on 16 vCPUs (AMD EPYC).", "r²SCAN single point with density of states (18 atoms, 75 k-points, 600-point k-mesh for the density of states, spin-polarised): 48 s on 16 vCPUs (AMD EPYC).", "r²SCAN+SOC single point with density of states (18 atoms, 75 k-points, 600-point k-mesh for the density of states): 1.7 min on 16 vCPUs (AMD EPYC).", "Together these used 4.8 vCPU-hours."]}}